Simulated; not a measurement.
{"formula": "Ba3(BO3)P", "space_group": "P6_3/mmc", "property": "point defect", "of": {"defect": "N on O's site"}, "method": {"name": "DD-RSH-CAM supercell at one k-point, with the atoms held where r²SCAN left them after a search in PBEsol, and corrected for its size", "program": "VASP 6.6.1, with our DFT code for the band gap and the permittivities, and pydefect 0.10.1 for the correction", "known_error": "Four deep acceptors' levels were 0.4 to 1.2 eV deeper than measured."}, "notes": ["Charges from +1 to −1 were calculated, in a supercell of 48 atoms whose images lie 9.6 Å apart. There, at one mean-value k-point, away from Γ, VASP relaxed eight defect structures with PBEsol, and then, with r²SCAN, the best at each charge that the defect held. A relaxation stops, often at its first step in the second functional, once it is predicted to gain under 4 meV more in the first or 8 meV in the second, and that gain is counted. One that runs out of steps may have up to 50 meV left. The size correction (after Kumagai and Oba) uses a static permittivity of 14.5 to 15.4 by axis.", "Only the nearest neighbours are listed, so longer bonds may be left out.", "In our tests on nine oxides of Zn, Cd or main-group metals, DD-RSH-CAM's gap was always wider than the measured one, by 0.7 eV on average. So this gap may be too wide, and levels may lie nearer one edge or both than is given.", "The remaining notes are on the crystal's structure and ground state.", "The gap in r²SCAN is typically 20 to 30% too narrow, by our tests."], "values": {"host_band_gap_eV": 2.88, "stable_charges": [0, -1], "further_charges_may_be_stable": true, "transition_levels": [{"charges": "0/-1", "above_valence_band_eV": 0.86, "below_conduction_band_eV": 2.02}]}, "structure": {"cell": {"a": 5.515, "c": 13.615}, "sites": [["Ba", "2b", 0, 0, 0.25], ["Ba", "4f", "1/3", "2/3", 0.5989], ["B", "2c", "1/3", "2/3", 0.25], ["P", "2a", 0, 0, 0], ["O", "6h", 0.4785, 0.957, 0.25]], "relaxed_in": "r²SCAN", "starting_structure": "a measured one from the Crystallography Open Database"}, "ground_state": {"method": "r²SCAN", "program": "our DFT code", "energy_above_hull_meV_per_atom": 0, "magnetic_order": "none"}, "notes_on_the_results": {"notes": ["VASP then ran DD-RSH-CAM on three of the defect's structures and on the perfect cell, with the atoms held. Those are the states that were stable in r²SCAN or might become so, and the hybrid hasn't tested any other charge. The valence-band top is the perfect cell's highest level, moved by r²SCAN's step from its k-point to the true top, and the gap of 2.9 eV is DD-RSH-CAM's by our DFT code. DD-RSH-CAM's share of exact exchange falls from 100% at short range to 21% at long range, which is the inverse of the crystal's electronic permittivity, and is half way between at 0.4 Å.", "As the Fermi level rises through the gap, the defect's charge goes from 0 to −1. (0/−1) lies 0.86 eV above the valence-band top and 2.02 eV below the conduction-band bottom. No positive state was found to be stable in the gap (but no starting structure put a second hole into the first one's distortion).", "Counting from the valence-band top, the study from r²SCAN's energies, in HSE06's gap of 2.3 eV, has (0/−1) at 0.61 eV. That puts (0/−1) 1.66 eV below HSE06's conduction-band bottom. That study's energy at a charge of 0 isn't plain r²SCAN's, whose self-interaction tends to spread a carrier. The trapped hole's energy is taken from its orbital, as calculated in the same structure without that carrier.", "At a charge of −1, it has 1 B at 1.41 Å, where O had 1 B at 1.39 Å. At a charge of 0, with one unpaired electron and 78% of the atoms' spin on one N, it has 1 B at 1.44 Å, where O had 1 B at 1.39 Å.", "With self-interaction taken out, the study in r²SCAN traps a hole 0.61 eV from the valence-band top, at a charge of 0. Methods can differ by half an eV or more on such a carrier, even on one structure."]}, "run_times": {"this_property": ["Our DFT code, r²SCAN DFPT permittivity and Born charges with their ground state (16 atoms, 50 k-points, further k-points of its own for the field's response): 30 s on 16 vCPUs (AMD EPYC).", "Our DFT code, RPA@r²SCAN dielectric matrix at one q-point with its ground state (16 atoms, 4 k-points, 1,496 empty bands, 150 eV screening cutoff): 76 s on 16 vCPUs (Intel Xeon).", "Our DFT code, DD-RSH-CAM single point (16 atoms, 32 k-points): 41 s on 16 vCPUs (AMD EPYC).", "Our DFT code, DD-RSH-CAM's screened stand-in single point with band energies (16 atoms, 32 k-points, bands at 1 k-point): 53 s on 16 vCPUs (AMD EPYC).", "Our DFT code, r²SCAN single point (16 atoms, 32 k-points): 7 s on 4 vCPUs (AMD EPYC).", "Our DFT code, HSE06 single point with band energies (16 atoms, 32 k-points, bands at 1 k-point): 40 s on 16 vCPUs (AMD EPYC).", "Our DFT code, r²SCAN single point with band energies (16 atoms, 81 k-points, bands at 4 k-points): 11 s on 4 vCPUs (AMD EPYC).", "Our DFT code, r²SCAN DFPT Γ-point phonons, permittivity and Born charges with their ground state (16 atoms, 50 k-points, further k-points of its own for the field's response): 51 s on 16 vCPUs (AMD EPYC).", "pydefect, finite-size charge corrections, 16 runs: 2 to 5 s each on 4 vCPUs, summing to 50 s.", "Its runs, timed or not, include those on the perfect crystal, and the semilocal search for the defect's structures."]}}